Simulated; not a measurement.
{"formula": "Y4As2PS", "space_group": "P2/m", "property": "electric field gradients and quadrupole couplings", "method": {"name": "r²SCAN", "program": "dft", "known_error": "In our tests on 74 crystals, 83 quadrupole couplings of various elements lay typically 10% from the measured ones, and within 25% four times in five, though small ones can be far off."}, "notes": ["The gradients are for atoms at rest. Vzz is the tensor's principal value of largest size. A coupling is the size of eQVzz/h, for the isotope's tabulated quadrupole moment Q (Stone, IAEA, INDC(NDS)-0833, 2021). A site's number counts its element's sites in the structure's order."], "caution": "Some of these results are doubtful; see the notes after them.", "values": {"sites": {"Y1": {"Vzz_1e21_V_per_m2": 3.16, "asymmetry": 0.01}, "Y2": {"Vzz_1e21_V_per_m2": -3.48, "asymmetry": 0.15}, "As1": {"Vzz_1e21_V_per_m2": 1.16, "asymmetry": 0.34, "Vzz_axis": "at 46° to its shortest bond (to Y)", "isotope": "75As", "quadrupole_coupling_size_MHz": 8.72, "highest_NQR_line_MHz": 4.45}, "As2": {"Vzz_1e21_V_per_m2": 1.53, "asymmetry": 0.27, "Vzz_axis": "along a", "isotope": "75As", "quadrupole_coupling_size_MHz": 11.5, "highest_NQR_line_MHz": 5.83}, "P": {"Vzz_1e21_V_per_m2": 0.58, "asymmetry": 0.97}, "S": {"Vzz_1e21_V_per_m2": 0.83, "asymmetry": 0.76, "isotope": "33S", "quadrupole_coupling_size_MHz": 1.39, "highest_NQR_line_MHz": 0.761}}}, "structure": {"cell": {"a": 6.992, "b": 4.048, "c": 7.001, "beta": 109.45}, "sites": [["Y", "2m", 0.2542, 0, 0.7546], ["Y", "2n", 0.2513, 0.5, 0.2466], ["As", "1a", 0, 0, 0], ["As", "1f", 0, 0.5, 0.5], ["P", "1e", 0.5, 0.5, 0], ["S", "1g", 0.5, 0, 0.5]], "relaxed_in": "r²SCAN", "starting_structure": "a calculated one from the Alexandria database"}, "ground_state": {"method": "r²SCAN", "program": "dft", "energy_above_hull_meV_per_atom": 10, "magnetic_order": "none"}, "notes_on_the_results": {"notes": ["By Löwdin's projections, As1's p orbital along the axis of Vzz holds 1.36 electrons, and the two across it 1.36 each on average; As2's p orbital along the axis of Vzz holds 1.36 electrons, and the two across it 1.36 each on average. These counts move charge from anions to cations, so they compare only between sites with like neighbours, and to about 0.03 electron. In our tests an imbalance of under 0.2 electron followed the gradient poorly.", "At Y1, Y2, P and S, a coarser mesh of k-points may change the gradient by up to a quarter, or by 0.04 × 10²¹ V/m² where it is small.", "Where the asymmetry is near 1, Vzz's sign and axis say little."]}, "run_times": {"this_property": ["r²SCAN single point with electric field gradients, 2 runs (8 atoms): 13 s (960 k-points) and 20 s (2,000 k-points) on 16 vCPUs (AMD EPYC).", "r²SCAN single point (8 atoms, 432 k-points): 12 s on 16 vCPUs (AMD EPYC).", "Together these used 12 vCPU-minutes."]}}